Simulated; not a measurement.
{"formula": "Ca4YPt5", "space_group": "P4/mmm", "property": "optical response and colour of a metal", "method": {"name": "r²SCAN", "program": "dft", "known_error": "In our tests on 21 metals, its reflectance near 633 nm missed the measured one by 4 percentage points in the median, but by 19 to 28 in copper, TiN and AuAl₂, and in an earlier test by 38 in VN."}, "notes": ["The spectrum is that of independent particles, without local fields or spin–orbit coupling. The free electrons' damping isn't calculated, but taken as 0.1 eV. The transitions between bands are smeared by 0.1 eV, and their lifetimes, which would smooth peaks and dips, are left out.", "A reflectance is a flat surface's at normal incidence, and the colour is that of its mirror reflection in daylight. They and ε are means over polarisations. The film is free-standing and has that mean ε, and the sunlight is AM1.5G. The sphere is far smaller than the wavelength, and a value for a range is a mean over photon energy.", "The lowest plasmon is taken as the first energy at which ε₁ rises through zero with an ε₂ under 2, or under 5 if that zero is sharp. The strongest peak of energy loss can lie far higher. Over 8 eV ε₁ often grazes zero, so the plasmon can be many eV wide, and another zero could have counted. Its energy hasn't been tested against measurement."], "structure": {"cell": {"a": 3.473, "c": 17.381}, "sites": [["Ca", "2g", 0, 0, 0.203], ["Ca", "2g", 0, 0, 0.4009], ["Y", "1a", 0, 0, 0], ["Pt", "1d", 0.5, 0.5, 0.5], ["Pt", "2h", 0.5, 0.5, 0.0937], ["Pt", "2h", 0.5, 0.5, 0.3005]], "relaxed_in": "r²SCAN", "starting_structure": "a calculated one from the Alexandria database"}, "values": {"unscreened_plasma_energy_of_free_electrons_eV": 4.74, "least_unscreened_plasma_energy_over_polarisations_eV": 4.45, "polarisation_of_plasmon_and_onset": "none, as they are those of the mean ε", "lowest_plasmon_eV": 10.65, "interband_onset_eV": null, "reflectance_percent": {"450 nm": 57, "550 nm": 68, "633 nm": 74, "650 nm": 75}, "permittivity_at_633_nm": {"ε1": -15, "ε2": 13}, "interband_ε2": {"0.5 eV": 22, "0.75 eV": 37, "1 eV": 52, "1.25 eV": 43, "1.5 eV": 35, "2 eV": 12, "3 eV": 5.1, "5 eV": 5.0}, "plasmonic_quality_−ε1/ε2_at_633_nm": 1.1, "colour_CIELAB": {"L*": 86, "a*": 0, "b*": 11, "C*": 11}, "sunlight_absorbed_by_an_opaque_piece_percent": 33, "daylight_through_a_10_nm_film_percent": 36, "width_of_hyperbolic_range_eV": 0.0, "absorption_of_a_small_sphere_in_water_um2_per_um3": {"400 to 700 nm": 30, "700 to 1350 nm": 3.4}, "mean_interband_ε2_from_800_to_2500_nm": 40}, "ground_state": {"method": "r²SCAN", "program": "dft", "energy_above_hull_meV_per_atom": 33, "magnetic_order": "none"}, "notes_on_the_results": {"notes": ["The free electrons' plasma energy is 4.74 eV (4.9 across c and 4.5 along c). The mean ε₁ first rises through zero at 0.69 eV, but with an ε₂ of 41 that is too damped to count as a plasmon. The lowest zero that is sharp, or has little loss, is the plasmon at 10.65 eV.", "Up to 8 eV, the mean ε₂ of the transitions between bands has local peaks of 52 at 1.0 eV and 8.3 at 5.6 eV. It is already over 1 at 0.3 eV, the lowest energy that is looked at, so no onset is given. A clear window, in which it stays under 1 just above the plasmon, is looked for only where the plasmon lies under 5 eV.", "Between 0.5 and 5 eV, a small sphere of it in water absorbs with its most prominent peak at 3.06 eV, where its cross-section for each volume is 61 μm² per μm³ and ε is −2.8 + 4.9i for the polarisation that absorbs most. The sphere's plasmon needs ε₁ near −3.5 and a small ε₂.", "From 0.60 eV to 0.79 eV, ε₁ is negative for one polarisation and positive for another, and that is the widest of several such stretches. But to count as hyperbolic it has to be larger in size than ε₂ in both, and no such range is 0.05 eV wide. Within that stretch it comes nearest at 0.66 eV, where ε is −11 + 38i across c and 11 + 43i along c."]}, "run_times": {"this_property": ["r²SCAN single point with independent-particle optics (10 atoms, 324 k-points, 162-point k-mesh for the optics, 183 bands, k·p interpolation between the k-points): 2.2 min on 4 vCPUs (AMD EPYC)."]}}